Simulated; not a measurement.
{"formula": "La5Mg2Al", "space_group": "I4/mmm", "property": "relaxed structure and formation energy", "method": {"name": "r²SCAN", "program": "dft", "known_error": "On alloys and other crystals with few anions or none in our tests, it missed measured formation enthalpies by 0.05 eV per atom and volumes by 1.5% on average. Its competing phases and elements may have used any of our builds. Put on one zero, their energies agreed within 0.13 meV per atom in nine of ten, but about one magnetic run in fifty ended in another state."}, "notes": ["A learned potential took the relaxation's first steps, and DFT finished it. No distortion of lower symmetry was looked for, except any that an order of spins or orbitals brings, so the crystal may be unstable against one.", "The hull is built from a list of measured and predicted phases of these elements, in the same method. Most of those were relaxed by a learned potential and then loosely by DFT, which in a few left the potential's cell as it was.", "The states at the Fermi level are averaged over about 0.1 eV.", "A label such as La1 counts that element's sites, in the structure's order.", "The formation energy is relative to double hcp La, hcp Mg and fcc Al.", "Our list of phases has no other structure of this formula, so none was compared."], "caution": "Some of these results are doubtful; see the notes after them.", "structure": {"cell": {"a": 8.308, "c": 7.327}, "sites": [["La", "2a", 0, 0, 0], ["La", "8f", 0.25, 0.25, 0.25], ["Mg", "4c", 0, 0.5, 0], ["Al", "2b", 0, 0, 0.5]], "relaxed_in": "r²SCAN", "before_relaxation": {"source": "a calculated one from the Alexandria database", "space_group": "I4/mmm", "cell": {"a": 8.168, "c": 7.499}, "sites": [["La", "2a", 0, 0, 0], ["La", "8f", 0.25, 0.25, 0.25], ["Mg", "4c", 0, 0.5, 0], ["Al", "2b", 0, 0, 0.5]]}}, "values": {"formation_energy_eV_per_atom": -0.095, "energy_above_hull_meV_per_atom": 97, "cohesive_energy_eV_per_atom": 3.43, "band_gap_eV": 0.0, "states_at_fermi_level_per_eV_per_atom": 1.12, "unenhanced_sommerfeld_coefficient_mJ_per_K2_per_mol_of_atoms": 2.64, "density_g_per_cm3": 5.06, "volume_Å3_per_atom": 31.61, "magnetic_order": "antiferromagnetic", "kind_of_order_is_decided_in_this_method": false, "net_moment_μB_per_formula_unit": 0.0, "dimensions_of_bonding": 3, "is_polar": false, "nearest_neighbours_Å": {"La–Al": 3.46, "La–La": 3.46, "La–Mg": 3.46}, "neighbours": {"La1": "8 La at 3.46 Å and 2 Al at 3.66 Å", "La2": "4 La (2 at 3.46 and 2 at 3.66 Å), 4 Mg at 3.46 Å and 2 Al at 3.46 Å", "Mg": "8 La at 3.46 Å and 2 Mg at 3.66 Å", "Al": "10 La (8 at 3.46 and 2 at 3.66 Å)"}, "lowest_mixture_of_other_formulas": [{"formula": "La3Al", "space_group": "P6_3/mmc", "share_of_atoms": 0.5, "formation_energy_eV_per_atom": -0.259, "structure_is_from": "the Materials Project"}, {"formula": "LaMg", "space_group": "Pm-3m", "share_of_atoms": 0.5, "formation_energy_eV_per_atom": -0.125, "structure_is_from": "the Materials Project"}], "energy_above_that_mixture_meV_per_atom": 97}, "notes_on_the_results": {"notes": ["The magnetic order is undecided, since the lowest states are too close to rank with confidence. DFT often gives a metal weak moments that the real one lacks, so this one's may not be real."]}, "run_times": {"relaxation_and_ground_state": ["The learned potential PET-MAD, first guess at the structure, which DFT may not use (8 atoms): 10 s on 4 vCPUs (AMD EPYC).", "r²SCAN single point, 13 runs: from 14 s (8 atoms, 5×5×5 k-mesh, light settings) to 1.9 min (16 atoms, 72 k-points, spin-polarised, light settings) on 4 vCPUs (Intel Xeon), summing to 9.9 min.", "r²SCAN single point, 3 runs (16 atoms, spin-polarised): from 9 s (96 k-points, light settings) to 54 s (180 k-points) on 16 vCPUs, summing to 75 s.", "r²SCAN relaxation, 2 runs (8 atoms, 192 k-points, spin-polarised, 5 steps): 23 to 29 s each on 16 vCPUs (Intel Xeon).", "r²SCAN single point with band energies (16 atoms, 180 k-points, bands at 54 k-points, spin-polarised): 93 s on 16 vCPUs (Intel Xeon).", "Together these used 99 vCPU-minutes."]}}